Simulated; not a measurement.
{"formula": "Cu3N", "space_group": "Pm-3m", "property": "point defect", "of": {"defect": "O on N's site"}, "method": {"name": "HSE06 supercell at one k-point, with the atoms held where r²SCAN left them after a search in PBEsol, and corrected for its size", "program": "VASP 6.6.1, with our DFT code for the band gap and the permittivities, and pydefect 0.10.1 for the correction", "known_error": "Twenty donors' levels were 0.13 eV from measured ones on average, but the eight deeper than 0.1 eV were 0.3 off and the worst 1.2."}, "notes": ["Charges from +1 to −1 were calculated, in a supercell of 64 atoms whose images lie 10.7 Å apart. There, at one mean-value k-point, away from Γ, VASP relaxed eight defect structures with PBEsol, and then, with r²SCAN, the best at each charge that the defect held. A relaxation stops, often at its first step in the second functional, once it is predicted to gain under 4 meV more in the first or 8 meV in the second, and that gain is counted. One that runs out of steps may have up to 50 meV left. The size correction (after Kumagai and Oba) uses a static permittivity of 12.9.", "Only the nearest neighbours are listed, so longer bonds may be left out.", "A shallow level's depth isn't the hybrid's own, since the model takes its mass and permittivity from the study in r²SCAN."], "caution": "Some of these results are doubtful; see the notes after them.", "values": {"host_band_gap_eV": 0.87, "stable_charges": [1, 0], "transition_levels": [{"charges": "+1/0", "above_valence_band_eV": 0.85, "below_conduction_band_eV": 0.02, "kind": "shallow donor"}]}, "structure": {"cell": {"a": 3.788}, "sites": [["Cu", "3c", 0, 0.5, 0.5], ["N", "1b", 0.5, 0.5, 0.5]], "relaxed_in": "r²SCAN", "starting_structure": "a measured one from the Crystallography Open Database"}, "ground_state": {"method": "r²SCAN", "program": "our DFT code", "energy_above_hull_meV_per_atom": 242, "magnetic_order": "none"}, "notes_on_the_results": {"notes": ["VASP then ran HSE06 on two of the defect's structures and on the perfect cell, with the atoms held. Those are the states that were stable in r²SCAN or might become so, and the hybrid hasn't tested any other charge. The valence-band top is the perfect cell's highest level, moved by r²SCAN's step from its k-point to the true top, and the gap of 0.9 eV is HSE06's by our DFT code.", "As the Fermi level rises through the gap, the defect's charge goes from +1 to 0. (+1/0) is shallow: no deeper state of its electron was found, and a hydrogen-like model with a calculated band mass of 0.22 free-electron masses binds it by roughly 0.018 eV. No negative state was found to be stable in the gap.", "Counting from the valence-band top, the study from r²SCAN's energies, in the same gap, has (+1/0) shallow, about 0.018 eV from the conduction-band bottom by a hydrogen-like model.", "At a charge of +1, it has 6 Cu at 1.93 Å, where N had 6 Cu at 1.89 Å.", "In HSE06 some of the charge is in a band at a charge of 0, so that state is left out.", "These further numbers aren't settled. A state at a charge of 0 isn't counted, since some of the charge is in a band. If it is counted, then by HSE06's own states, at +1 and 0, (+1/0) lies 0.64 eV inside the conduction band. The energy of so spread an electron depends on the cell. At its one k-point, the perfect crystal's lowest empty level lies 0.97 eV above the conduction-band bottom, and the electron gains up to 0.15 eV by exchange with itself.", "The remaining notes are on the crystal's structure and ground state.", "Learned potentials relaxed some other structures of this formula and put them higher, and DFT didn't calculate them, so one may still be lower.", "In r²SCAN, a gap as narrow as this crystal's is often half the real one, or less."]}, "run_times": {"this_property": ["Our DFT code, r²SCAN single point (4 atoms, 256 k-points): 4 s on 4 vCPUs (AMD EPYC).", "Our DFT code, HSE06 single point with band energies (4 atoms, 256 k-points, bands at 1 k-point): 12 s on 16 vCPUs (AMD EPYC).", "Our DFT code, HSE06 single point (4 atoms, 256 k-points): 6 s on 16 vCPUs (AMD EPYC).", "Our DFT code, r²SCAN single point with band energies (4 atoms, 500 k-points, bands at 4 k-points): 5 s on 4 vCPUs (AMD EPYC).", "Our DFT code, r²SCAN DFPT Γ-point phonons, permittivity and Born charges with their ground state (4 atoms, 500 k-points, 5,324-point k-mesh for the density and further k-points of its own for the field's response): 89 s on 4 vCPUs (Intel Xeon).", "pydefect, finite-size charge corrections, 9 runs: 2 to 3 s each on 4 vCPUs (AMD EPYC), summing to 26 s.", "Its runs, timed or not, include those on the perfect crystal, and the semilocal search for the defect's structures."]}}